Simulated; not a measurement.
{"property": "how strain changes a hop's barrier", "host": "zinc-blende GaAs", "formula": "GaAs", "defect": "Se on a site of As paired with a vacancy of As", "symbol": "Se_As–v_As", "method": "Plane-wave PAW DFT, in a supercell of 256 sites with one k-point away from Γ, Gaussian smearing of 0.01 eV and no symmetry, at 0 K and without vibrations, dispersion or spin–orbit coupling. The starts are the lowest form and the highest saddle of the lowest path for long-range travel that a search with elastic bands had found in r²SCAN, without strain and with an older build. That path keeps the vacancy within 5.6 Å of the guest. r²SCAN relaxed the atoms to 0.005 eV/Å without strain, and to 0.01 at each strain of the series. The saddle, to twice those forces, came from a minimum-mode search that tested its curvature and order once but not its ends, and was mostly followed by relaxations across that mode and our own Newton steps along it. HSE06 and PBEsol each moved the atoms again, without strain. Each method has its own lattice and elastic constants, and its cutoff's middle is 450 eV in r²SCAN, 390 eV in HSE06 and 390 eV in PBEsol. Each relaxed cell was searched for lower electronic states. A strained one starts from the unstrained structure and magnetic order, so another form may come lower under strain. Dipoles come from the stress less the perfect supercell's, averaged over the defect's own symmetry. Charged formation energies have Kumagai and Oba's correction, with r²SCAN's static permittivity and its slope in the strain. Their dipoles take the band edge's own slope, in place of the program's estimated offset. A barrier is a plain difference of energies.", "known_error": "This kind missed its check against measurements. The main methods missed five measured migration volumes, all small, by 93% of their mean size on average. Only one was in a host with a gap, germanium, where r²SCAN has the right sign but over twice the size. No saddle's anisotropy was checked. A migration volume can depend on the supercell's size, mostly in oxides and Ge. In r²SCAN a larger supercell changed 13 of 77 migration volumes by over 10% and 0.5 Å³, with a median of 19% among those. Ten of them were among the 32 in oxides, and two among the five in Ge.", "definitions": "Strain and stress are positive in tension. The conventional cell's a lies along x and its b in the plane of x and y, and tensors are listed as xx, yy, zz, yz, xz and xy. The elastic dipole is minus the formation energy's slope in the strain, with the atoms' chemical potentials fixed. The relaxation volume is that energy's slope in the pressure, where 1 Å³ is 6.24 meV/GPa. It's the crystal's change of volume at a fixed number of sites. An atom's listed neighbours are only its nearest, and may leave out bonds that are over about a tenth longer. So these volumes and the series leave out the new site that a vacancy's atom may take elsewhere, which its formation volume and enthalpy would include. A charged defect's values depend on where its electrons go, and have the Fermi level tied to the valence band's top unless they name the conduction band. Where a strain splits either edge, dipoles and slopes take its mean. The barrier is the saddle's energy over the lowest form's, which needn't lie beside it, and leaves out the defect's formation. The migration dipole is the saddle's less the mean over the lowest form's orientations, and a positive migration volume means that pressure raises the barrier. Under biaxial strain the crystal is a film on the named plane with a free face, and under uniaxial stress a bar along the named direction with free sides, both by linear elasticity. Slopes are for the printed orientation under each equivalent plane or direction. The series takes at each sign the one that lowers the energy most, as if the defect could turn, and does so for the form and the saddle separately, so it gives the easiest copy of this hop, which needn't be enough for long-range travel. The barrier's slopes hold only while a strain splits the lowest form's orientations by less than kT.", "notes": ["Another saddle on the path lay within 0.15 eV of this one, and could become the highest under strain.", "This charge needn't be the stable one at a given Fermi level."], "host_crystal": {"space_group": "F-43m", "a_b_c_Å": {"r²SCAN": [5.668, 5.668, 5.668], "HSE06": [5.684, 5.684, 5.684], "PBEsol": [5.659, 5.659, 5.659]}, "volume_per_atom_Å3": {"r²SCAN": 22.76, "HSE06": 22.95, "PBEsol": 22.66}, "bulk_modulus_GPa": {"r²SCAN": 72, "HSE06": 72, "PBEsol": 69}, "elastic_constants_in_r²SCAN_GPa": {"C11": 117, "C12": 50, "C44": 60}, "band_gap_eV": {"r²SCAN": 0.96, "HSE06": 1.28, "PBEsol": 0.43}, "gap_under_pressure_meV_per_GPa": {"r²SCAN": 110.7, "HSE06": 117.0, "PBEsol": 107.0}}, "lowest_form": {"charge": -2, "net_spin_μB": 0, "structure_in_r²SCAN": {"point_group_within_0.04_Å": "m", "in_words": "One Se has 3 Ga at 2.48 to 2.49 Å, and lies on a site of As, which in the perfect crystal has 4 neighbours at a mean 2.45 Å. One Ga has 3 Ga at 2.38 to 2.39 Å, and lies on a site of As, which in the perfect crystal has 4 neighbours at a mean 2.45 Å. A site of Ga, which in the perfect crystal has 4 neighbours at a mean 2.45 Å, is empty, with 2 As at 2.17 Å, 1 Se at 2.40 Å and 1 Ga at 2.57 Å from its middle. The host's other largest moves are As by 0.30 Å and As by 0.30 Å.", "nearest_atoms_Å": ["Se 1.42 -1.41 0.46", "Ga -1.46 1.46 0.49", "As -1.27 -1.26 -2.17", "As 1.26 1.27 -2.17", "Ga -2.74 2.74 -1.06", "Ga -2.72 -0.12 1.77", "Ga 0.12 2.72 1.77", "Ga 2.91 -0.06 1.90", "Ga 0.06 -2.91 1.90", "Ga 2.87 -2.87 -0.93"]}, "Bader_charges_and_volumes_in_r²SCAN": "Se -0.77 e and 32.6 Å³; Ga +0.14 e and 24.2 Å³; the perfect host's As -0.77 e and 28.9 Å³; the perfect host's Ga +0.77 e and 16.6 Å³", "elastic_dipole_eV": {"r²SCAN": [-2.6, -2.6, -4.1, -4.4, 4.4, 3.0], "HSE06": [-2.2, -2.2, -3.6, -4.4, 4.4, 2.9], "PBEsol": [-4.6, -4.6, -6.1, -4.6, 4.6, 2.8]}, "relaxation_volume_Å3": {"r²SCAN": -6.9, "HSE06": -6.0, "PBEsol": -11.8}, "relaxation_volume_with_the_Fermi_level_at_the_conduction_band_Å3": {"r²SCAN": -42.3, "HSE06": -43.5, "PBEsol": -46.0}}, "saddle": {"charge": -2, "net_spin_μB": 0, "structure_in_r²SCAN": {"point_group_within_0.04_Å": "1", "in_words": "One Se has 3 Ga at 2.48 to 2.50 Å, and lies on a site of As, which in the perfect crystal has 4 neighbours at a mean 2.45 Å. One As lies between the sites, with 1 Ga at 2.33 Å and 3 Ga at 2.55 to 2.78 Å. One Ga lies between the sites, with 1 As at 2.33 Å, 1 Ga at 2.48 Å and 1 As at 2.52 Å. A site of Ga, which in the perfect crystal has 4 neighbours at a mean 2.45 Å, is empty, with 1 As at 2.44 Å and 1 Se at 2.47 Å from its middle. A site of As, which in the perfect crystal has 4 neighbours at a mean 2.45 Å, is empty, with 1 Ga at 1.67 Å and 2 Ga at 2.08 to 2.23 Å from its middle. A site of As, which in the perfect crystal has 4 neighbours at a mean 2.45 Å, is empty, with 3 Ga at 2.27 to 2.47 Å from its middle. The host's other largest moves are Ga by 0.82 Å, Ga by 0.39 Å, Ga by 0.36 Å and As by 0.32 Å.", "nearest_atoms_Å": ["As -0.09 -1.38 -0.20", "Ga 1.31 0.41 0.27", "Se -1.35 2.03 1.06", "Ga -2.35 -0.02 -2.88", "Ga -0.10 -1.96 -2.98", "Ga -2.64 -2.01 -0.40", "Ga 2.58 -2.13 -0.43", "Ga 2.76 0.75 2.26", "As 1.57 1.98 -1.68", "Ga -0.14 -2.33 2.16", "Ga 0.03 3.50 2.51", "Ga -2.85 3.41 -0.38", "Ga -2.84 0.61 2.49", "As -1.61 -3.88 1.02"]}, "Bader_charges_and_volumes_in_r²SCAN": "Se -0.81 e and 32.0 Å³; As -0.58 e and 25.6 Å³; Ga +0.44 e and 19.2 Å³", "elastic_dipole_eV": {"r²SCAN": [-6.8, -3.3, -12.5, 6.6, -9.1, 8.3], "HSE06": [-7.1, -3.4, -12.5, 6.4, -9.1, 8.2], "PBEsol": [-8.9, -5.4, -13.6, 5.4, -8.2, 7.3]}, "relaxation_volume_Å3": {"r²SCAN": -16.6, "HSE06": -17.1, "PBEsol": -21.5}, "relaxation_volume_with_the_Fermi_level_at_the_conduction_band_Å3": {"r²SCAN": -52.1, "HSE06": -54.6, "PBEsol": -55.8}}, "hop": {"largest_moves_between_its_ends": "As by (1.6, -0.7, 1.6) Å, Ga by (-0.5, 1.7, -0.6) Å and Ga by (0.4, -1.0, 0.4) Å", "barrier_eV": {"r²SCAN": 3.15, "HSE06": 3.11, "PBEsol": 2.41}, "migration_dipole_eV": {"r²SCAN": [-3.7, -0.1, -9.3, 6.6, -9.1, 8.3], "HSE06": [-4.4, -0.7, -9.8, 6.4, -9.1, 8.2], "PBEsol": [-3.8, -0.3, -8.5, 5.4, -8.2, 7.3]}, "migration_volume_Å3": {"r²SCAN": -9.7, "HSE06": -11.1, "PBEsol": -9.7}, "slopes_of_the_barrier": {"meV_per_%_of_biaxial_strain": {"(0 0 1)": {"r²SCAN": -41, "HSE06": -32, "PBEsol": -35}, "(0 1 0)": {"r²SCAN": 129, "HSE06": 136, "PBEsol": 120}, "(1 0 0)": {"r²SCAN": 63, "HSE06": 68, "PBEsol": 55}}, "meV_per_%_of_strain_under_uniaxial_stress": {"[1 1 0]": {"r²SCAN": -104, "HSE06": -99, "PBEsol": -92}, "[1 -1 0]": {"r²SCAN": 64, "HSE06": 67, "PBEsol": 57}, "[1 0 -1]": {"r²SCAN": -29, "HSE06": -26, "PBEsol": -25}, "[0 1 1]": {"r²SCAN": -36, "HSE06": -32, "PBEsol": -28}, "[0 1 -1]": {"r²SCAN": 98, "HSE06": 99, "PBEsol": 82}, "[1 0 1]": {"r²SCAN": 156, "HSE06": 160, "PBEsol": 142}}}, "classical_rates_with_an_assumed_prefactor_of_1e13_per_s": {"at_400_°C": {"log10_of_hops_per_s": {"r²SCAN": -10.6, "HSE06": -10.3, "PBEsol": -5.1}, "factor_at_1_GPa_of_pressure": {"r²SCAN": 2.8, "HSE06": 3.3, "PBEsol": 2.9}, "range_of_the_methods_in_decades": 5.5}}}, "agreement_of_the_methods": "Each of the defect's volumes and slopes has 3 methods. Of the 14 that aren't close to zero, they agree on every sign, and their range is a median 14% of the largest size.", "series_in_r²SCAN": {"hydrostatic_pressure": {"volume_change_%": [-1.5, 0.0, 1.5], "pressure_GPa": [1.13, 0.0, -1.05], "lowest_form": {"mean_distance_from_Se_to_its_3_nearest_Ga_Å": [2.475, 2.485, 2.494]}, "saddle": {"mean_distance_from_Se_to_its_3_nearest_Ga_Å": [2.483, 2.493, 2.503], "mean_distance_from_an_empty_site_of_As_to_its_neighbours_less_any_that_has_left_its_site_Å": [2.156, 2.181, 2.205]}, "barrier_eV": [3.081, 3.149, 3.213]}, "biaxial_strain_on_(0 0 1)_unless_another_is_named": {"strain_%": [-2.0, -1.0, 0.0, 1.0, 2.0], "stress_GPa": [-2.68, -1.29, 0.0, 1.2, 2.31], "volume_change_per_unit_strain": 1.15, "lowest_form": {"plane": ["(0 1 0)", "(0 1 0)", null, "(0 0 1)", "(0 0 1)"], "mean_distance_from_Se_to_its_3_nearest_Ga_Å": [2.468, 2.477, 2.485, 2.491, 2.498]}, "saddle": {"plane": ["(0 1 0)", "(0 1 0)", null, "(0 0 1)", "(0 0 1)"], "mean_distance_from_Se_to_its_3_nearest_Ga_Å": [2.488, 2.489, 2.493, 2.502, 2.513], "mean_distance_from_an_empty_site_of_As_to_its_neighbours_less_any_that_has_left_its_site_Å": [2.154, 2.167, 2.181, 2.199, 2.221]}, "barrier_eV": [2.911, 3.029, 3.149, 3.121, 3.079]}, "uniaxial_stress_along_[1 1 0]_unless_another_is_named": {"strain_%": [-1.0, 0.0, 1.0], "stress_GPa": [-1.26, 0.0, 1.19], "volume_change_per_unit_strain": 0.56, "lowest_form": {"direction": ["[1 0 -1]", null, "[0 1 -1]"], "mean_distance_from_Se_to_its_3_nearest_Ga_Å": [2.479, 2.485, 2.487]}, "saddle": {"direction": ["[1 0 1]", null, "[1 1 0]"], "mean_distance_from_Se_to_its_3_nearest_Ga_Å": [2.49, 2.493, 2.498], "mean_distance_from_an_empty_site_of_As_to_its_neighbours_less_any_that_has_left_its_site_Å": [2.174, 2.181, 2.191]}, "barrier_eV": [3.048, 3.149, 3.082]}}, "run_times": ["r²SCAN relaxation and search for lower states of the perfect supercell, in the DFT code (256 atoms): 281 s on 32 vCPUs (AMD EPYC).", "r²SCAN relaxation and search for lower states, in the DFT code (255 atoms): 539 s on 32 vCPUs (AMD EPYC 9755).", "r²SCAN relaxations and searches for lower states under strain of the perfect supercell, in the DFT code, 7 runs (256 atoms): 473 to 864 s each on 32 vCPUs (AMD EPYC, Intel Xeon).", "r²SCAN relaxations and searches for lower states under strain, in the DFT code (255 atoms): 4,507 s on 32 vCPUs (AMD EPYC 9755).", "r²SCAN saddle search and search for lower states, in the DFT code (255 atoms): 3,261 s on 32 vCPUs (AMD EPYC 9755).", "r²SCAN saddle searches and searches for lower states under strain, in the DFT code (255 atoms): 11,550 s on 32 vCPUs (AMD EPYC 9755).", "HSE06 relaxation and search for lower states of the perfect supercell, in the DFT code (256 atoms): 90 s on one H200.", "HSE06 relaxation and search for lower states, in the DFT code (255 atoms): 110 s on one H100.", "HSE06 saddle search and search for lower states, in the DFT code (255 atoms): 111 s on one H100.", "PBEsol relaxation and search for lower states of the perfect supercell, in the DFT code (256 atoms): 171 s on 32 vCPUs (AMD EPYC).", "PBEsol relaxation and search for lower states, in the DFT code (255 atoms): 379 s on 32 vCPUs (Intel Xeon 6975P-C).", "PBEsol saddle search and search for lower states, in the DFT code (255 atoms): 584 s on 32 vCPUs (Intel Xeon 6975P-C)."]}